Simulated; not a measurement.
{"formula": "AuAsSe", "space_group": "Pca2_1", "property": "lattice thermal conductivity", "of": {"temperature_K": 600}, "method": {"name": "the phonons' Boltzmann equation with three-phonon, four-phonon and isotope scattering, and wave-like tunnelling between branches, on forces from r²SCAN+rVV10", "program": "The DFT code, phono3py 4.13 and FourPhonon 1.3, with our own scripts for the force constants", "known_error": "In our test of r²SCAN+rVV10 near 300 K on 14 crystals of layers or chains, and none of molecules, it was typically a factor of 1.4 from the measured value, and mostly too high."}, "notes": ["The crystal is taken as perfectly ordered, and any mixing of its elements on one kind of site, as in a solid solution, would usually lower the conductivity, and greatly if their masses differ widely.", "The conductivity is a mean over directions, for the perfect lattice as it is at 0 K, whether or not that survives to this temperature.", "The force constants were fitted to the forces in 118 randomly displaced supercells, with Born charges found by perturbation theory with r²SCAN.", "Across weak bonds the value is the least sure: in three layered crystals, other random supercells moved it by 11 to 24%, and the ratio of the best direction to the worst by up to 37%.", "The strongest bonds set the cubic forces' share, which says little of a loosely held atom.", "The carriers' medians are weighted by the heat that each mode carries, and that of the free path needn't be the product of the other two. These medians follow whichever modes still carry the heat, so more scattering can raise them.", "The carriers' speed along a direction is only its part that way, and the figures that name no direction are of the mean.", "Branches are counted from the lowest at each wavevector.", "The phonons' mesh has 693 wavevectors, and a listed mode's share of the heat is that of all its equivalent wavevectors together. The modes nearest Γ also stand for the longer waves that the mesh misses, so their shares, and those of the lowest frequencies, depend on the mesh. The four-phonon rates are sampled at random, so the lifetime and share of a mode that is scattered mostly that way can be far off.", "Tunnelling between branches is in the conductivity, and is left out of the shares of the heat and of the medians.", "Wavevectors q are in the reciprocal axes of the conventional cell.", "The values leave out spin–orbit coupling.", "The remaining notes are on the crystal's structure and ground state.", "The crystal lies 16 meV per atom above another structure of this formula, one from our own calculations in space group Pbca."], "caution": "Some of these results are doubtful; see the notes after them.", "structure": {"cell": {"a": 8.079, "b": 5.978, "c": 5.791}, "sites": [["Au", "4a", 0.0025, 0.2413, 0], ["As", "4a", 0.1003, 0.1348, 0.3932], ["Se", "4a", 0.0964, 0.6386, 0.1003]], "relaxed_in": "r²SCAN+rVV10", "starting_structure": "a calculated one from the Open Quantum Materials Database"}, "values": {"conductivity_W_per_m_K": 3.6, "conductivity_by_axis_W_per_m_K": {"a": 0.65, "b": 5.5, "c": 4.6}, "isotopically_pure_conductivity_W_per_m_K": 3.6, "conductivity_in_100_nm_grains_W_per_m_K": 2.5, "conductivity_by_axis_within_one_100_nm_grain_W_per_m_K": {"a": 0.41, "b": 3.9, "c": 3.2}, "frequency_below_which_heat_is_carried_in_100_nm_grains_cm-1": {"50%": 43, "90%": 87}, "percent_of_heat_by_the_lowest_three_branches_in_100_nm_grains": 38, "lattice_thermal_diffusivity_mm2_per_s": 2.1, "isochoric_heat_capacity_MJ_per_m3_K": 1.75, "heat_carriers": {"median_free_path_nm": 30, "median_speed_km_per_s": 1.8, "median_lifetime_ps": 16, "percent_of_heat_capacity_that_carries_half_the_heat": 2.2}, "heat_carriers_along_the_best_direction": {"median_speed_km_per_s": 1.7, "median_lifetime_ps": 15, "percent_of_heat_capacity_that_carries_half_the_heat": 1.4}, "heat_carriers_along_the_worst_direction": {"median_speed_km_per_s": 0.93, "median_lifetime_ps": 37, "percent_of_heat_capacity_that_carries_half_the_heat": 0.2}, "frequency_below_which_heat_is_carried_cm-1": {"50%": 35, "90%": 79}, "percent_of_heat_by_frequency_cm-1": {"0 to 20": 14, "20 to 30": 23, "30 to 40": 20, "40 to 50": 8, "50 to 60": 11, "60 to 70": 11, "70 to 80": 4, "80 to 90": 3, "90 to 100": 3, "over 100": 4}, "percent_of_heat_by_branch": {"1": 15, "2": 17, "3": 15, "4": 11, "5": 15, "6": 9, "7 to 36": 20}, "modes_that_carry_the_most_heat": [{"branch": 4, "at": "q = (1/7, 1/9, 1/11)", "equivalent_wavevectors": 8, "frequency_cm-1": 33, "speed_km_per_s": 3.7, "lifetime_ps": 28, "percent_of_heat": 2.7}, {"branch": 4, "at": "q = (0, 1/9, 1/11)", "equivalent_wavevectors": 4, "frequency_cm-1": 32, "speed_km_per_s": 3.9, "lifetime_ps": 33, "percent_of_heat": 2.0}, {"branch": 3, "at": "q = (0, 0, 1/11)", "equivalent_wavevectors": 2, "frequency_cm-1": 21, "speed_km_per_s": 3.9, "lifetime_ps": 65, "percent_of_heat": 1.9}, {"branch": 3, "at": "q = (1/7, 1/9, 0)", "equivalent_wavevectors": 4, "frequency_cm-1": 28, "speed_km_per_s": 4.1, "lifetime_ps": 28, "percent_of_heat": 1.9}, {"branch": 2, "at": "q = (1/7, 0, 1/11)", "equivalent_wavevectors": 4, "frequency_cm-1": 12, "speed_km_per_s": 2.1, "lifetime_ps": 100, "percent_of_heat": 1.7}, {"branch": 3, "at": "q = (0, 1/9, 0)", "equivalent_wavevectors": 2, "frequency_cm-1": 27, "speed_km_per_s": 4.3, "lifetime_ps": 33, "percent_of_heat": 1.6}, {"branch": 3, "at": "q = (1/7, 0, 1/11)", "equivalent_wavevectors": 4, "frequency_cm-1": 23, "speed_km_per_s": 3.0, "lifetime_ps": 42, "percent_of_heat": 1.5}, {"branch": 5, "at": "q = (2/7, 1/9, 1/11)", "equivalent_wavevectors": 8, "frequency_cm-1": 35, "speed_km_per_s": 3.1, "lifetime_ps": 22, "percent_of_heat": 1.3}], "heat_capacity_weighted_anharmonic_linewidth_percent_of_frequency": 1.8, "cubic_forces_at_classical_thermal_displacements_percent_of_harmonic": 24, "four_phonon_percent_of_heat_carrying_phonons_scattering": 18, "tunnelling_percent_of_conductivity": 2}, "ground_state": {"method": "r²SCAN+rVV10", "program": "dft", "energy_above_hull_meV_per_atom": 16, "magnetic_order": "none"}, "notes_on_the_results": {"notes": ["The conductivity would be 28% higher without four-phonon scattering, and 4% lower in the relaxation-time approximation.", "Our own correction for the longest sound waves, which phono3py's mesh samples poorly, gives 8% of the conductivity.", "The grains' walls are taken to scatter every phonon. The conductivity in grains includes 0.08 W/(m K) of tunnelling, which was calculated again with the walls' scattering added to the modes' widths. The values by axis within one grain include tunnelling.", "By the fitted force constants, the lowest optical mode at Γ is 21 cm⁻¹, moving the atoms mostly along b, with 58% of its kinetic energy on Au, 21% on Se and 20% on As; and the lowest mode of the waves that double the cell, at q = (1/2, 0, 0), is 15 cm⁻¹, moving the atoms mostly along b, with 57% of its kinetic energy on Au, 22% on Se and 21% on As. Under 40 cm⁻¹ the fit can be off by tens of cm⁻¹, and can hide a weak instability. A mode can be low because its atoms are heavy, so these shares needn't show which atom is held most loosely.", "A separate calculation of its harmonic spectrum, by frozen waves, found no imaginary mode at its own wavevectors.", "The remaining notes are on the crystal's structure and ground state.", "In r²SCAN+rVV10, a gap as narrow as this crystal's is often half the real one, or less."]}, "run_times": {"this_property": ["Drawing of randomly displaced supercells: 1 s on 4 vCPUs (AMD EPYC).", "r²SCAN+rVV10 single point, 122 runs: from 10 s (36 atoms, 6 k-points) to 54 s (60 atoms, 12 k-points) on 16 vCPUs (AMD EPYC), summing to 42 min.", "r²SCAN DFPT permittivity and Born charges with their ground state (12 atoms, 150 k-points, further k-points of its own for the field's response): 87 s on 16 vCPUs (AMD EPYC).", "phono3py and FourPhonon, phonon Boltzmann transport with three-phonon scattering and randomly sampled four-phonon processes, after a fit of force constants to given forces (12 atoms, 693 three-phonon q-points): 3.1 min on 16 vCPUs (AMD EPYC).", "Together these used 13 vCPU-hours."]}}